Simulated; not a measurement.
{"formula": "KTlSiSe3", "space_group": "C2/m", "property": "band gap", "method": {"name": "HSE06, without phonons or spin–orbit coupling, but for the values that name the coupling", "program": "dft", "known_error": "In our tests on 150 semiconductors to which it gave 1 to 4 eV, HSE06 missed the measured gap by 0.3 eV on average, and was up to about 1 eV too narrow in ionic ones."}, "notes": ["HSE06's band edges were sought on its k-mesh, at points where the ground state's bands lie at or near their edges, and where its own levels pointed to a narrower gap. So a place that symmetry doesn't fix is usually taken from those bands, and is only rough.", "The change that spin–orbit coupling makes to the gap is from HSE06 made self-consistent with it.", "In our tests on 16 gaps under 4 eV, HSE06 with the coupling was 0.2 eV narrower than measured on average, and it can be 1 eV narrower in an ionic crystal.", "Coordinates of k are in the reciprocal axes of the conventional cell."], "structure": {"cell": {"a": 12.955, "b": 6.852, "c": 9.468, "beta": 122.67}, "sites": [["K", "4i", 0.201, 0, 0.8254], ["Tl", "4i", 0.3944, 0, 0.6051], ["Si", "4i", 0.1137, 0, 0.1837], ["Se", "4g", 0, 0.2524, 0], ["Se", "4i", 0.1038, 0, 0.4112], ["Se", "4i", 0.3036, 0, 0.2334]], "relaxed_in": "r²SCAN+rVV10", "starting_structure": "a calculated one, made by putting other elements into a structure from the Materials Project or the Crystallography Open Database and relaxing it with the learned potential PET-OMat"}, "values": {"band_gap_eV": 2.41, "gap_type": "indirect", "valence_top_at": "zone-boundary point k = (0.5, 0.5, 0)", "conduction_bottom_at": "near k = (0.04, 0, −0.34)", "least_direct_gap_eV": 2.75, "least_direct_gap_at": "zone-boundary point k = (0, 0, 0.5)", "band_gap_with_spin_orbit_eV": 2.35, "least_direct_gap_with_spin_orbit_eV": 2.69}, "ground_state": {"method": "r²SCAN+rVV10", "program": "dft", "energy_above_hull_meV_per_atom": 0, "band_gap_eV": 2.04, "band_gap_with_spin_orbit_eV": 1.99, "magnetic_order": "none"}, "run_times": {"this_property": ["HSE06 single point with band energies, 2 runs (12 atoms): 15 s (12 k-points, bands at 4 k-points) and 69 s (30 k-points, bands at 7 k-points) on 16 vCPUs (AMD EPYC).", "HSE06+SOC single point with band energies (12 atoms, 12 k-points, bands at 4 k-points): 63 s on 32 vCPUs (Intel Xeon).", "Together these used 56 vCPU-minutes."]}}